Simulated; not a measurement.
{"formula": "Cs3AsS4", "space_group": "Pnma", "property": "point defect", "of": {"defect": "interstitial Cs"}, "method": {"name": "HSE06 supercell at one k-point, with the atoms held where r²SCAN+rVV10 left them after a search in PBEsol, and corrected for its size", "program": "VASP 6.6.1, with our DFT code for the band gap and the permittivities, and pydefect 0.10.1 for the correction"}, "notes": ["Charges from +1 to −1 were calculated, in a supercell of 64 atoms whose images lie 13.7 Å apart. There, at one mean-value k-point, away from Γ, VASP relaxed seven defect structures with PBEsol, and then, with r²SCAN+rVV10, the best at each charge that the defect held. A relaxation stops, often at its first step in the second functional, once it is predicted to gain under 4 meV more in the first or 8 meV in the second, and that gain is counted. One that runs out of steps may have up to 50 meV left. The size correction (after Kumagai and Oba) uses a static permittivity of 6.5 to 8.5 by axis.", "Only its likeliest places were calculated, so a lower one may have been missed. Only the nearest neighbours are listed, so longer bonds may be left out.", "The remaining notes are on the crystal's structure and ground state.", "The gap in r²SCAN+rVV10 is typically 20 to 30% too narrow, by our tests."], "caution": "Some of these results are doubtful; see the notes after them.", "values": {"host_band_gap_eV": 3.47, "stable_charges": [1], "further_charges_may_be_stable": true, "transition_levels": []}, "structure": {"cell": {"a": 9.691, "b": 11.579, "c": 9.68}, "sites": [["Cs", "4c", 0.1577, 0.25, 0.0938], ["Cs", "8d", 0.0373, 0.5391, 0.2956], ["As", "4c", 0.2255, 0.25, 0.522], ["S", "4c", 0.018, 0.25, 0.4343], ["S", "4c", 0.2129, 0.25, 0.746], ["S", "8d", 0.1682, 0.5948, 0.9551]], "relaxed_in": "r²SCAN+rVV10", "starting_structure": "a calculated one from the Alexandria database"}, "ground_state": {"method": "r²SCAN+rVV10", "program": "our DFT code", "energy_above_hull_meV_per_atom": 0, "magnetic_order": "none"}, "notes_on_the_results": {"notes": ["VASP then ran HSE06 on two of the defect's structures and on the perfect cell, with the atoms held. Those are the states that were stable in r²SCAN or might become so, and the hybrid hasn't tested any other charge. The valence-band top is the perfect cell's highest level, moved by r²SCAN's step from its k-point to the true top, and the gap of 3.5 eV is HSE06's by our DFT code.", "The study in r²SCAN has these doubts. A charge more negative than 0 would be unusual for this defect, and isn't counted. Whether a charge more negative than +1 is stable isn't known, since that turns on an energy that this method can't give. The hybrid ran only on its structures, so a level beside a charge of −1 isn't settled here either.", "As the Fermi level rises through the gap, the defect's charge seems to go from +1 to −1. (+1/−1) isn't settled: at a charge of 0, the search for a trapped electron found only one that has at most a quarter of its orbital on any one atom, and whose depth this method can't give. Such a carrier can still be a small polaron that one atom shares with its neighbours. By r²SCAN or r²SCAN+rVV10, with the self-interaction taken out, most that we examined had over two thirds of their orbital on seven atoms. Whatever that state's energy, the charges +1 and −1 cross 2.90 eV above the valence-band top and 0.58 eV below the conduction-band bottom, so the donor level is at least that deep. The charge of −1 may not be stable at all, since the state at a charge of 0 may lie lower.", "Counting from the valence-band top, the study from r²SCAN+rVV10's energies, in the same gap, has (+1/−1) unsettled at 2.77 eV. Not all of that study's levels are settled.", "At a charge of +1, it has 6 S at 3.26 to 3.92 Å, 4 Cs at 3.43 to 3.87 Å and 1 As at 3.89 Å, and one Cs atom has moved 1.2 Å away from it. At a charge of −1, it has 5 S at 3.15 to 3.77 Å and 4 Cs at 3.49 to 3.73 Å, and 2 S atoms have moved 1.1 to 1.3 Å away from it.", "At a charge of −1 the defect has more electrons than its kind usually holds. The extra electrons may be trapped on the host's atoms beside it, and no run shows whether they would be lower if trapped far away.", "HSE06 often makes so wide a gap too narrow, by a few tenths of an eV or, in the widest, by over 2 eV, so levels may lie further from one edge or both than is given, and one just inside the true gap may be missed."], "on_the_method": {"known_error": "This sort of defect wasn't checked systematically, but donors' levels deeper than 0.1 eV were 0.3 eV from measured ones on average, and anion vacancies' 0.5 eV."}}, "run_times": {"this_property": ["Our DFT code, r²SCAN single point (32 atoms, 8 k-points): 21 s on 4 vCPUs (Intel Xeon).", "Our DFT code, r²SCAN single point (32 atoms, 36 k-points): 8 s on 16 vCPUs (AMD EPYC).", "Our DFT code, r²SCAN single point with band energies, 3 runs (32 atoms): from 9 s (3×3×3 k-mesh, bands at 4 k-points) to 41 s (8 k-points, bands at 46 k-points) on 16 vCPUs, summing to 64 s.", "Our DFT code, HSE06 single point (32 atoms, 4 k-points): 92 s on 32 vCPUs (Intel Xeon).", "Our DFT code, r²SCAN DFPT Γ-point phonons, permittivity and Born charges with their ground state (32 atoms, 3×3×3 k-mesh, further k-points of its own for the field's response): 3.9 min on 16 vCPUs (Intel Xeon).", "pydefect, finite-size charge corrections, 14 runs: 2 to 5 s each on 4 vCPUs (AMD EPYC), summing to 40 s.", "Its runs, timed or not, include those on the perfect crystal, and the semilocal search for the defect's structures."]}}